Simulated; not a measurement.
{"formula": "K2Be2O3", "space_group": "P2_1/c", "property": "refractive index and optical absorption", "method": {"name": "r²SCAN by independent particles, moved to HSE06's gap, without excitons, local fields, phonons or spin–orbit coupling", "program": "dft", "known_error": "In our tests on 54 crystals with direct gaps over 1.2 eV, it missed the refractive index measured below the gap by 3% on average, while Abbe numbers were about a quarter too high, and absorption near the edge was often only half the measured."}, "notes": ["The onsets rest on HSE06's gap, which is too narrow in such oxides, and leave out excitons, which lower a real edge and so take back some of that error: little of it in MgO, and more than all of it in cubic Li₂O.", "The remaining notes are on the crystal's structure and ground state.", "The gap in r²SCAN is typically 20 to 30% too narrow, by our tests."], "caution": "The crystal's structure or ground state is in some doubt; see the notes after the results.", "values": {"refractive_index_at_long_wavelengths": 1.61, "electronic_permittivity": 2.6, "refractive_index_at_589_nm": 1.63, "refractive_index_at_589_nm_by_polarisation": {"perpendicular to the ab plane": 1.62, "along b": 1.63, "along a": 1.64}, "birefringence_at_long_wavelengths": 0.02, "birefringence_at_589_nm": 0.021, "abbe_number": 55, "onset_of_direct_absorption_at_1_per_μm_eV": 5.92, "onset_above_band_gap_eV": 0.81, "onset_of_direct_absorption_at_10_per_μm_eV": 6.98, "direct_absorption_at_589_nm_per_μm": 0, "efficiency_of_an_ideal_solar_cell_0.5_μm_thick_by_direct_absorption_percent": 0.0}, "structure": {"cell": {"a": 5.247, "b": 6.746, "c": 5.255, "beta": 94.78}, "sites": [["K", "4e", 0.2571, 0.1168, 0.4729], ["Be", "4e", 0.2123, 0.6587, 0.496], ["O", "2a", 0, 0, 0], ["O", "4e", 0.31, 0.733, 0.2442]], "relaxed_in": "r²SCAN", "starting_structure": "a guess, made by putting other elements into a known structure and scaling its cell"}, "ground_state": {"method": "r²SCAN", "program": "dft", "energy_above_hull_meV_per_atom": 13, "magnetic_order": "none"}, "notes_on_the_results": {"notes": ["Every transition is moved up by 0.98 eV, which makes the least direct gap 5.30 eV, as in HSE06. The band gap in HSE06 is 5.10 eV, and without phonons nothing is absorbed between the two.", "The transition across r²SCAN's least direct gap, at Γ, is weak: its Kane energy 2|p|²/m is 0.05 eV, as a mean over polarisations. The first transition at that point whose mean Kane energy is 1 eV or more lies 0.60 eV higher.", "Direct absorption that is under 1 per μm, but can still matter in a thick piece, begins at the least direct gap of 5.30 eV.", "Some polarisation reaches 1 per μm at 5.70 eV, and at 6.35 eV all of them do, a spread of 0.65 eV. The first polarisation lies perpendicular to the ab plane and the last along b, 90° apart.", "Up to 12 eV, the mean ε₂, smoothed by 0.1 eV, has peaks of 2.6 at 9.7 eV and 2.9 at 10.3 eV.", "The remaining notes are on the crystal's structure and ground state.", "The crystal's relaxation moved far from the starting structure."]}, "run_times": {"this_property": ["HSE06 single point with band energies (14 atoms, 36 k-points, bands at 4 k-points): 10 s on 16 vCPUs (Intel Xeon).", "r²SCAN single point with independent-particle optics (14 atoms, 96 k-points, 48-point k-mesh for the optics, 81 bands, k·p interpolation between the k-points): 41 s on 4 vCPUs (Intel Xeon).", "r²SCAN single point with independent-particle optics (14 atoms, 96 k-points, 1 k-point for the optics, 25 empty bands): 17 s on 4 vCPUs (Intel Xeon).", "Together these used 6.5 vCPU-minutes."]}}